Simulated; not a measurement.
{"formula": "Ti2AuZn", "space_group": "P4/mmm", "property": "magnetic ground state among collinear orders", "method": {"name": "r²SCAN", "program": "dft", "known_error": "On metals with no moment on V to Ni or in an f shell in our tests, it told rightly whether a magnet has a net moment or is an antiferromagnet in 4 of 7, gave moments to 7 of 18 that have no magnetic order, and made weak magnets' moments several times too large. Its competing phases and elements may have used any of our builds. Put on one zero, their energies agreed within 0.13 meV per atom in nine of ten, but about one magnetic run in fifty ended in another state."}, "notes": ["The moments are spins alone, and a site's is that within a sphere whose radius is about 0.4 of its atom's shortest bond.", "The values with spin–orbit coupling rest on a further run, with no atom moved and the spins started along c. All the others leave it out.", "r²SCAN can give a metal moments that are too large, or that the real one lacks, and can choose the wrong order."], "caution": "Some of these results are doubtful; see the notes after them.", "structure": {"cell": {"a": 4.012, "c": 4}, "sites": [["Ti", "2e", 0, 0.5, 0.5], ["Au", "1a", 0, 0, 0], ["Zn", "1c", 0.5, 0.5, 0]], "relaxed_in": "r²SCAN", "starting_structure": "a calculated one from the Alexandria database"}, "values": {"magnetic_order": "antiferromagnetic", "kind_of_order_is_decided_in_this_method": true, "net_moment_μB_per_formula_unit": 0.0, "site_moments_μB": {"Ti": [0.78, -0.78]}, "with_spin_orbit": {"sizes_of_spin_moments_μB": {"Ti": 0.78}}, "without_it_on_the_same_k_points": {"sizes_of_spin_moments_μB": {"Ti": 0.79}}, "list_of_orders": [{"order": "the ground state's order (spins opposed in none of the Ti–Ti pairs at 2.84 Å, all at 3.99 Å and none at 4.02 Å)", "energy_meV_per_magnetic_atom": -4.3}, {"order": "spins opposed in none of the Ti–Ti pairs at 2.84 Å, half at 3.99 Å and none at 4.02 Å", "energy_meV_per_magnetic_atom": -0.2}, {"order": "parallel spins", "energy_meV_per_magnetic_atom": 0}, {"order": "spins opposed in 1/4 of the Ti–Ti pairs at 2.84 Å, none at 3.99 Å and half at 4.02 Å", "energy_meV_per_magnetic_atom": 15.0}]}, "ground_state": {"method": "r²SCAN", "program": "dft", "energy_above_hull_meV_per_atom": 4}, "notes_on_the_results": {"notes": ["By their coarse meshes of k-points, the list's energies can be several meV off.", "Spins are parallel out to 2.84 Å, and opposed in 1/3 of the Ti–Ti pairs at 4.01 Å and in all at 4.90 Å. The spins form alternating (001) layers, 4.0 Å apart.", "This is the lowest state found from 12 collinear starts. The list's distances and energies, per Ti, are from rougher runs with fewer k-points, on the structure relaxed from parallel spins. With the two compared states relaxed and with the full k-points, this state lies 4.9 meV per Ti below parallel spins. The list leaves out further states, from +22 up."]}}